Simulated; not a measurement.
{"formula": "Li2CdSnBr6", "space_group": "R3", "property": "orbital make-up of the electronic states", "method": {"name": "r²SCAN+rVV10, with Löwdin's projections of the states", "program": "our DFT code", "known_error": "In our tests on 61 crystals, our DFT code and VASP agreed within 0.05 eV on a centre and 1 point on a share nine times in ten, but another choice of orbitals often changes a share by 10 to 60% of itself, and typically moves a centre by 0.1 eV, or by 0.3 for an early metal's d and 0.7 for a metal's p."}, "notes": ["Our DFT code projects the states on free atoms' orbitals, made orthogonal by Löwdin's method, and our own script averages over energy, so counts and shares are approximate.", "A shell's centre is the mean energy of the middle 80% of its filled states, over all its element's atoms, and its marks are the means around their 10% and 90% points. Its count includes its share of the bonds, so a formally empty shell has one too.", "In our tests against measurement (in arXiv:1505.05245 and arXiv:2007.11150), r²SCAN put the d states of Zn and Cd 1.6 to 3.2 eV too high.", "Energies are from the valence-band top, and states are counted down to −17 eV. A shell may have gaps between its marks, so its centre is a mean and needn't be a level. Weight in a distant band can pull a mark far out, and the centre too.", "The shares of the highest filled and the lowest empty state are means over any states that are degenerate with them. Those within 0.3 eV can differ, since a flatter band nearby can outweigh that state.", "These states are calculated without spin–orbit coupling, which would split Br 4p and Sn 5p.", "The remaining notes are on the crystal's structure and ground state.", "The gap of a halide in r²SCAN+rVV10 is typically 25 to 35% too narrow, by our tests."], "caution": "Some of these results are doubtful; see the notes after them.", "values": {"filled_shells": {"Cd 4d": {"electrons_per_atom": 10.0, "centre_eV": -7.96, "lower_mark_eV": -8.1, "upper_mark_eV": -7.9}, "Sn 5s": {"electrons_per_atom": 2.0, "centre_eV": -4.8, "lower_mark_eV": -7.0, "upper_mark_eV": -0.1}, "Sn 5p": {"electrons_per_atom": 1.4, "centre_eV": null, "lower_mark_eV": null, "upper_mark_eV": -2.0}, "Br 4p": {"electrons_per_atom": 5.6, "centre_eV": -2.24, "lower_mark_eV": -3.9, "upper_mark_eV": -1.1}}, "shares_within_0.3_eV_of_the_valence_band_top_percent": {"Br 4p": 72, "Sn 5s": 26, "the rest": 2}, "shares_within_0.3_eV_of_the_conduction_band_bottom_percent": {"Sn 5p": 30, "Br 4p": 21, "the rest": 49}, "shares_of_the_highest_filled_state_percent": {"Br 4p": 71, "Sn 5s": 26, "Cd 4d": 1, "the rest": 1}, "shares_of_the_lowest_empty_state_percent": {"Sn 5p": 32, "Br 4p": 20, "the rest": 48}}, "structure": {"cell": {"a": 6.984, "c": 19.13}, "sites": [["Li", "3a", 0, 0, 0], ["Li", "3a", 0, 0, 0.5014], ["Cd", "3a", 0, 0, 0.192], ["Sn", "3a", 0, 0, 0.6947], ["Br", "9b", 0.0028, 0.35, 0.2583], ["Br", "9b", 0.01, 0.628, 0.7621]], "relaxed_in": "r²SCAN+rVV10", "starting_structure": "a calculated one from the Alexandria database"}, "ground_state": {"method": "r²SCAN+rVV10", "program": "our DFT code", "energy_above_hull_meV_per_atom": 40, "magnetic_order": "none"}, "notes_on_the_results": {"notes": ["Part of Sn 5p lies far down, among the s bands, which pull its lower mark down to −14.4 eV, and can pull its centre too, which comes out at −4.30 eV, so neither is given as a value.", "The rest of the states lies in shells that aren't named, such as most elements' outer s, or in no orbital, as between the atoms. At the conduction-band bottom it is so large that the named shells are a poor description. Most metals' empty p shells aren't projected on, so their neighbours' counts and shares take in part of that weight."]}, "run_times": {"this_property": ["Our DFT code, r²SCAN+rVV10 single point with density of states (10 atoms, 5×5×5 k-mesh, 10×10×10 k-mesh for the density of states): 61 s on 16 vCPUs (Intel Xeon)."]}}